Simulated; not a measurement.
{"formula": "Li2Cu3SbO8", "space_group": "R-3", "property": "spin–orbit splittings at the band edges", "method": {"name": "r²SCAN with spin–orbit coupling", "program": "dft", "known_error": "In our tests on 11 semiconductors with no atom heavier than tellurium, r²SCAN's split-off energies were typically 5% under the measured ones (in Carrier and Wei, arXiv:cond-mat/0403409), while its gaps are usually too narrow, and its spin splittings have had only one test against measurement (Sakano et al., arXiv:1205.3005)."}, "notes": ["The bands, and so the gap, were made self-consistent with spin–orbit coupling, with no atom moved.", "The crystal has an inversion, which with time reversal keeps every level twofold, so no band's spins are split.", "Coordinates of k are in the reciprocal axes of the conventional cell.", "The remaining notes are on the crystal's structure and ground state.", "In our tests on oxides and fluorides of Cu or Ag that is beyond divalent, the gap in r²SCAN was typically 45 to 65% narrower than HSE06's, which may itself be too wide."], "values": {"r²SCAN_gap_without_the_coupling_eV": 0.69, "r²SCAN_gap_with_the_coupling_eV": 0.69, "valence_top_at": "Γ", "conduction_bottom_at": "zone-boundary point k = (0, 0, 1.5)", "valence_spin_splitting_meV": 0, "valence_spin_splitting_coefficient_α_eV_Å": 0, "conduction_spin_splitting_meV": 0, "conduction_spin_splitting_coefficient_α_eV_Å": 0}, "structure": {"cell": {"a": 5.904, "c": 15.13}, "sites": [["Li", "6c", 0, 0, 0.3679], ["Cu", "9d", 0.5, 0, 0.5], ["Sb", "3a", 0, 0, 0], ["O", "6c", 0, 0, 0.2141], ["O", "18f", 0.0298, 0.4352, 0.7427]], "relaxed_in": "r²SCAN", "starting_structure": "a calculated one, made by putting other elements into a structure from the Materials Project or the Crystallography Open Database and relaxing it with the learned potential PET-OMat"}, "ground_state": {"method": "r²SCAN", "program": "dft", "energy_above_hull_meV_per_atom": 35, "magnetic_order": "none"}, "notes_on_the_results": {"notes": ["Without the coupling, the valence edge at Γ has three levels within 55 meV. With it, the second pair of levels there lies 60 meV lower than the first, and the third 61 meV lower. The closest fit to one threefold level has a split-off energy of 2.6 meV. That doesn't count as a value, since the fit misses one of the levels by 3.6 meV.", "Without the coupling, the conduction edge isn't a threefold level that lies clear of the other bands, so it gets no split-off energy."]}, "run_times": {"this_property": ["r²SCAN+SOC single point with band energies (14 atoms, 100 k-points, with a search for the band edges over many further k-points): 8 s on 16 vCPUs (AMD EPYC)."]}}